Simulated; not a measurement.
{"formula": "Ca4AgIn12", "space_group": "Im-3m", "property": "electric field gradients and quadrupole couplings", "method": {"name": "r²SCAN", "program": "dft", "known_error": "In our tests on 74 crystals, 83 quadrupole couplings of various elements lay typically 10% from the measured ones, and within 25% four times in five, though small ones can be far off."}, "notes": ["The gradients are for atoms at rest. Vzz is the tensor's principal value of largest size. A coupling is the size of eQVzz/h, for the isotope's tabulated quadrupole moment Q (Stone, IAEA, INDC(NDS)-0833, 2021). A site's number counts its element's sites in the structure's order.", "Spin–orbit coupling is left out, which can move the gradients at and beside In. In our tests it moved some heavy elements' by next to nothing, and Bi's in Bi₂Se₃ by over half."], "caution": "Some of these results are doubtful; see the notes after them.", "values": {"sites": {"Ca": {"Vzz_1e21_V_per_m2": 1.19, "asymmetry": 0.0, "isotope": "43Ca", "quadrupole_coupling_size_MHz": 1.18, "highest_NQR_line_MHz": 0.252}, "Ag": {"Vzz_1e21_V_per_m2": 0.0}, "In1": {"Vzz_1e21_V_per_m2": 5.21, "asymmetry": 0.0, "Vzz_axis": "along ⟨100⟩", "isotope": "115In", "quadrupole_coupling_size_MHz": 97.2, "highest_NQR_line_MHz": 16.2}, "In2": {"Vzz_1e21_V_per_m2": 2.04, "asymmetry": 0.0, "Vzz_axis": "along ⟨100⟩ (towards a neighbouring Ag)", "isotope": "115In", "quadrupole_coupling_size_MHz": 38.0, "highest_NQR_line_MHz": 6.34}}}, "structure": {"cell": {"a": 9.565}, "sites": [["Ca", "8c", 0.25, 0.25, 0.25], ["Ag", "2a", 0, 0, 0], ["In", "12d", 0.25, 0, 0.5], ["In", "12e", 0.2913, 0, 0]], "relaxed_in": "r²SCAN", "starting_structure": "a calculated one from the Alexandria database"}, "ground_state": {"method": "r²SCAN", "program": "dft", "energy_above_hull_meV_per_atom": 48, "magnetic_order": "none"}, "notes_on_the_results": {"notes": ["At In2, a coarser mesh of k-points changes the gradient by 15%.", "By Löwdin's projections, In1's p orbital along the axis of Vzz holds 0.59 electrons, and the two across it 0.72 each on average; In2's p orbital along the axis of Vzz holds 0.69 electrons, and the two across it 0.72 each on average. These counts move charge from anions to cations, so they compare only between sites with like neighbours, and to about 0.03 electron. In our tests an imbalance of under 0.2 electron followed the gradient poorly.", "At Ca, a coarser mesh of k-points may change the gradient by up to a quarter, or by 0.04 × 10²¹ V/m² where it is small."]}, "run_times": {"this_property": ["r²SCAN single point with electric field gradients (17 atoms, 8×8×8 k-mesh): 13 s on 16 vCPUs (AMD EPYC).", "r²SCAN single point with electric field gradients (17 atoms, 6×6×6 k-mesh): 15 s on 4 vCPUs (AMD EPYC).", "r²SCAN single point (17 atoms, 6×6×6 k-mesh): 26 s on 4 vCPUs (AMD EPYC).", "Together these used 6.2 vCPU-minutes."]}}